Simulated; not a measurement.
{"property": "binding energies and charge levels of a defect pair", "host": "α-quartz SiO₂", "formula": "SiO2", "space_group": "P3_221", "defect": "C on a site of Si next to an interstitial K", "symbol": "C_Si–K_i", "method": "The defects' values and the gaps are calculated by DFT, and not measured. The main ones are the hybrid HSE06's, with PBE0's and r²SCAN's beside them where those were obtained. The program is the DFT code, a plane-wave PAW code, at 420 eV, with one mean-value k-point in each supercell. In every functional the cell is held at r²SCAN's lattice, and the host's sites and the distances between them are r²SCAN's. At each charge r²SCAN relaxed many starts in the small cell (sites, bonds made or broken, spins and random moves), and the best of those in the main cell. HSE06 then relaxed the best few at the charges that might be stable, with further starts where a carrier might settle on one atom. PBE0, whose gap is wider, relaxed HSE06's lowest states again. Charged cells have Kumagai and Oba's correction (Phys. Rev. B 89, 195205), by our own code, with the static permittivity. Band edges are the perfect crystal's in the same functional, a hybrid's from a coarse mesh plus r²SCAN's change to a fine one, and they aren't shifted to the measured gap. As a check of the size, r²SCAN's lowest structures were relaxed again in the large cell. There is no spin–orbit coupling, dispersion term or vibrational energy. Each run's spin is collinear and fixed. Open shells with no net spin were tried only on dangling bonds in a covalent crystal, or where some moments had turned over by themselves. Holes on separate anions were mostly tried only with parallel spins, so their net spin is undecided.", "known_error": "Against 60 measured levels of pairs, most of them in Si and none a deep one in an oxide, this method's HSE06 missed by 0.09 eV on average and by at most 0.42, so close levels or spins may be in the wrong order, and 14 of the 60 came out metastable or at or beyond a band's edge. Against 18 measured binding energies HSE06 missed by 0.21 eV on average and by at most 0.74, nearly always binding too strongly. Other functionals' values weren't checked against measurements. Levels in wide-gap oxides and nitrides are probably less sure, since they move with the share of exact exchange. The large cell moved about 95% of r²SCAN's levels and bindings by 0.09 eV or less, though it tends to move a layered host's further. Searching 61 defects again, with three times the random moves, found a lower state in HSE06 for 5 of them, by 0.2 to 0.5 eV, and at 7 of 183 stable charges.", "definitions": "The two parts are nearest neighbours of their kinds of site, and an interstitial lies beside its partner or on an atom beside it. A binding energy is the separate parts' energy less the pair's, so it's positive where they attract. At a fixed charge the parts share it in the cheapest way that their counted states allow, which may leave a hole (h⁺) or an electron (e⁻) to the crystal. At a given Fermi level each has its own stable charge, and electrons come and go at that level. A neutral defect is the lowest of its neutral state and its charged ones with their carriers given to the crystal, at the band's edge or self-trapped. Each charge has the lowest sites, shape and spin that were found for it, so a level may join states on unlike sites. Levels are thermodynamic. Stable charges, structures and unlabelled values are HSE06's. A level at or just beyond an edge is of a localised state, and may lie inside the real gap, above all where HSE06's is too narrow. Another functional's values are for the same charges, from its own valence band, and may lie outside its own gap. They're left out where no such state was obtained in it, or its lowest isn't counted. A state isn't counted if a carrier has over 30% of its weight spread on the far half of the atoms, so shallow, hydrogen-like levels are missing, and such a donor or acceptor shows as charged across the gap. Nor is one in which the host breaks down at an extreme charge, by joining its anions with more holes than the parts bring or by further atoms leaving their sites, though most that have a milder charge's shape do count, as do most pairs with v_O at +2. Such states weren't searched in full. A state's energy is its cell's less the perfect cell's, with its electrons exchanged at the valence band's top and no reservoir for its atoms. Its nearest atoms are in Å from its middle. An atom's moment is the spin in its share of the cell, which can be a neighbour's dangling bond's. A small v is a vacancy.", "notes_with_values_in_HSE06_unless_they_name_another_method": ["Some of these results are doubtful; see the notes after them."], "band_gap_eV": {"HSE06": 7.78, "PBE0": 8.55, "r2SCAN": 6.6}, "binding_energies": {"at_fixed_charge": [{"reaction": "C_Si(+1) + K_i(+1) → C_Si–K_i(+2)", "binding_eV": {"HSE06": 0.1, "PBE0": 0.09, "r2SCAN": 0.16, "r2SCAN_in_the_large_cell": 0.18}}, {"reaction": "C_Si(0) + K_i(+1) → C_Si–K_i(+1)", "binding_eV": {"HSE06": 0.25, "PBE0": 0.25, "r2SCAN": 0.28, "r2SCAN_in_the_large_cell": 0.31}}, {"reaction": "C_Si(0) + K_i(0) → C_Si–K_i(0)", "binding_eV": {"HSE06": 2.35, "r2SCAN": 2.46}}, {"reaction": "C_Si(0) + K_i(-1) → C_Si–K_i(-1)", "binding_eV": {"HSE06": 2.2, "PBE0": 2.2, "r2SCAN": 2.46, "r2SCAN_in_the_large_cell": 2.47}}], "by_fermi_level_in_HSE06": [{"fermi_level": "the valence band's top", "reaction": "C_Si(+1) + K_i(+1) → C_Si–K_i(+2)", "doubt": "Undecided, since in HSE06 it would move by +0.3 eV with the rearranged states that aren't counted.", "binding_eV": {"HSE06": 0.1}}, {"fermi_level": "mid-gap", "reaction": "C_Si(0) + K_i(+1) → C_Si–K_i(+1)", "binding_eV": {"HSE06": 0.25}}, {"fermi_level": "the conduction band's bottom", "reaction": "C_Si(-2) + K_i(-1) → C_Si–K_i(-1) + 2 e⁻", "doubt": "Undecided, since in HSE06 it would move by -0.5 eV with the rearranged states that aren't counted.", "binding_eV": {"HSE06": 1.87}}], "between_neutral_defects_in_HSE06": {"binding_eV": {"HSE06": 2.35}, "with_their_carriers_in_the_crystal": []}}, "stable_charges_in_HSE06": [2, 1, 0, -1], "charge_transition_levels": [{"transition": "(+2/+1)", "above_valence_band_eV": {"HSE06": 0.65, "PBE0": 1.04, "r2SCAN": -0.06, "r2SCAN_in_the_large_cell": -0.09}, "below_conduction_band_in_HSE06_eV": 7.14}, {"transition": "(+1/0)", "above_valence_band_eV": {"HSE06": 5.38, "PBE0": 5.77, "r2SCAN": 4.33, "r2SCAN_in_the_large_cell": 4.3}, "below_conduction_band_in_HSE06_eV": 2.41}, {"transition": "(0/-1)", "above_valence_band_eV": {"HSE06": 5.84, "PBE0": 6.23, "r2SCAN": 4.91, "r2SCAN_in_the_large_cell": 4.81}, "below_conduction_band_in_HSE06_eV": 1.95}], "parts_alone": {"C_Si": {"stable_charges_in_HSE06": [1, 0, -2], "charge_transition_levels": [{"transition": "(+1/0)", "above_valence_band_eV": {"HSE06": 0.8, "PBE0": 1.2, "r2SCAN": 0.06, "r2SCAN_in_the_large_cell": 0.04}, "below_conduction_band_in_HSE06_eV": 6.98}, {"transition": "(0/-2)", "above_valence_band_eV": {"HSE06": 7.62, "PBE0": 8.01, "r2SCAN": 6.61, "r2SCAN_in_the_large_cell": 6.65}, "below_conduction_band_in_HSE06_eV": 0.16}], "levels_of_metastable_charges_between": [{"transition": "(-1/-2)", "above_valence_band_eV": {"HSE06": 7.36, "PBE0": 7.76, "r2SCAN": 6.46, "r2SCAN_in_the_large_cell": 6.46}, "below_conduction_band_in_HSE06_eV": 0.42}]}, "K_i": {"stable_charges_in_HSE06": [1, -1], "charge_transition_levels": [{"transition": "(+1/-1)", "above_valence_band_eV": {"HSE06": 6.58, "PBE0": 6.98, "r2SCAN": 5.71, "r2SCAN_in_the_large_cell": 5.63}, "below_conduction_band_in_HSE06_eV": 1.2}], "levels_of_metastable_charges_between": [{"transition": "(+1/0)", "above_valence_band_eV": {"HSE06": 7.47, "r2SCAN": 6.52}, "below_conduction_band_in_HSE06_eV": 0.31}, {"transition": "(0/-1)", "above_valence_band_eV": {"HSE06": 5.69, "r2SCAN": 4.91}, "below_conduction_band_in_HSE06_eV": 2.09}]}}, "states": [{"method": "HSE06", "charge": 2, "stable_for_fermi_levels_eV": [0.0, 0.65], "net_spin_μB": 1, "structure": "One C lies 0.98 Å from a 4-fold site of Si, with 3 O at 1.25 to 1.29 Å and 1 K at 3.05 Å. One K lies between the sites, with 7 O at 2.44 to 3.20 Å, 1 C at 3.05 Å and 1 Si at 3.09 Å. Those two atoms are 3.05 Å apart. Its largest moments, in μB, are 0.89 on O.", "energy_eV": {"HSE06": -1151.259}, "of_which_Kumagai_Oba_correction_eV": 1.594, "nearest_atoms": ["C 1.43 -0.29 -0.45", "K -1.43 0.29 0.45", "O 1.79 0.58 -1.28", "O 1.99 -0.41 0.68", "O 0.43 -1.06 -0.73", "O 0.35 1.94 0.71"], "next_state_found": {"method": "HSE06", "higher_by_eV": {"HSE06": 0.17}, "net_spin_μB": 1, "structure": "One K lies between the sites, with 8 O at 2.45 to 2.97 Å, 1 C at 2.99 Å and 2 Si at 2.99 to 3.12 Å. One C lies 0.95 Å from a 4-fold site of Si, with 3 O at 1.26 to 1.29 Å and 1 K at 2.99 Å. Those two atoms are 2.99 Å apart. Its largest moments, in μB, are 0.92 on O."}}, {"method": "HSE06", "charge": 1, "stable_for_fermi_levels_eV": [0.65, 5.38], "net_spin_μB": 0, "structure": "One K lies between the sites, with 7 O at 2.37 to 2.99 Å, 1 C at 2.93 Å and 2 Si at 3.00 to 3.02 Å. One C lies 0.51 Å from a 4-fold site of Si, with 4 O at 1.35 to 1.42 Å and 1 K at 2.93 Å. Those two atoms are 2.93 Å apart.", "energy_eV": {"HSE06": -1150.612}, "of_which_Kumagai_Oba_correction_eV": 0.46, "nearest_atoms": ["K 0.67 1.30 -0.13", "C -0.67 -1.30 0.13", "O -1.45 -1.77 1.12", "O -0.58 -2.18 -0.90", "O 0.61 -1.00 0.65", "O -1.23 -0.09 -0.38"], "next_state_found": {"method": "HSE06", "higher_by_eV": {"HSE06": 0.42}, "net_spin_μB": 0, "structure": "One K lies between the sites, with 7 O at 2.34 to 3.07 Å and 1 C at 3.04 Å. One C lies between the sites, with 3 O at 1.26 to 1.30 Å and 1 K at 3.04 Å. A 4-fold site of Si is empty, 2.15 Å from the K and 1.00 Å from the C. Those two atoms are 3.04 Å apart."}}, {"method": "HSE06", "charge": 0, "stable_for_fermi_levels_eV": [5.38, 5.84], "net_spin_μB": 1, "structure": "One K lies between the sites, with 7 O at 2.34 to 2.80 Å and 1 C at 3.04 Å. One C lies between the sites, with 3 O at 1.31 to 1.38 Å and 1 K at 3.04 Å. A 4-fold site of Si is empty, 1.93 Å from the K and 1.23 Å from the C. Those two atoms are 3.04 Å apart. Its largest moments, in μB, are 0.66 on C.", "energy_eV": {"HSE06": -1145.234}, "of_which_Kumagai_Oba_correction_eV": 0, "nearest_atoms": ["K -1.53 0.14 0.59", "C 1.24 -0.37 -0.56", "O 1.80 0.73 -0.99", "O 0.04 -0.66 -1.16", "O 1.19 -0.47 0.82", "O -0.36 2.15 0.29"], "next_state_found": {"method": "HSE06", "higher_by_eV": {"HSE06": 0.09}, "net_spin_μB": 1, "structure": "One O lies between the sites, with 2 Si at 1.61 to 1.87 Å and 1 K at 2.46 Å. One K lies between the sites, with 8 O at 2.46 to 3.06 Å, 1 C at 2.93 Å and 1 Si at 3.04 Å. One C lies between the sites, with 3 O at 1.33 to 1.38 Å and 1 K at 2.93 Å. A 4-fold site of Si is empty, 2.96 Å from the O, 1.87 Å from the K and 1.14 Å from the C. A 2-fold site of O is empty, 1.56 Å from the O, 1.21 Å from the K and 2.74 Å from the C. The two empty sites are 1.61 Å apart. Of the host's other atoms, these have drawn together: Si–Si from 3.06 to 2.51 Å. Its largest moments, in μB, are 0.66 on C and 0.10 on O."}}, {"method": "HSE06", "charge": -1, "stable_for_fermi_levels_eV": [5.84, 7.78], "net_spin_μB": 0, "structure": "One O lies between the sites, with 2 Si at 1.61 to 1.75 Å. One O lies between the sites, with 2 Si at 1.61 to 1.83 Å and 1 K at 2.48 Å. One K lies between the sites, with 8 O at 2.42 to 2.92 Å, 1 C at 2.99 Å and 1 Si at 3.02 Å. One C lies between the sites, with 3 O at 1.42 to 1.49 Å and 1 K at 2.99 Å. A 4-fold site of Si is empty, 5.05 Å from the O, 2.99 Å from the O and 1.70 Å from the K. A 2-fold site of O is empty, 1.01 Å from the O, 1.28 Å from the O and 3.48 Å from the K. A 2-fold site of O is empty, 3.53 Å from the O, 1.59 Å from the O and 1.12 Å from the K. Of the host's other atoms, these have drawn together: Si–Si from 3.06 to 2.51 Å.", "energy_eV": {"HSE06": -1139.399}, "of_which_Kumagai_Oba_correction_eV": 0.212, "nearest_atoms": ["O -0.90 2.75 1.26", "O -0.44 1.05 -0.20", "K -0.67 -1.40 0.09", "C 1.84 -2.35 -1.23", "Si -0.21 1.29 1.37", "O 1.65 -0.97 -1.51", "Si -1.42 2.59 -0.40", "O 1.84 -2.32 0.26", "O 0.46 -2.87 -1.46"], "next_state_found": {"method": "HSE06", "higher_by_eV": {"HSE06": 0.03}, "net_spin_μB": 0, "structure": "One O lies between the sites, with 1 C at 1.21 Å, 3 O at 2.19 to 2.77 Å, 1 K at 2.45 Å and 1 Si at 2.63 Å. One Si lies between the sites, with 4 O at 1.56 to 1.65 Å. One O lies between the sites, with 2 Si at 1.56 to 1.74 Å. One K lies between the sites, with 8 O at 2.40 to 3.18 Å and 1 C at 3.17 Å. One C lies between the sites, with 2 O at 1.21 to 1.32 Å, 1 Si at 2.01 Å and 1 K at 3.17 Å. One O lies between the sites, with 1 C at 1.32 Å, 1 Si at 1.69 Å and 1 O at 2.19 Å. A 2-fold site of O is empty, 2.11 Å from the O, 4.75 Å from the Si and 6.10 Å from the O. A 4-fold site of Si is empty, 2.14 Å from the O, 1.08 Å from the Si and 2.62 Å from the O. A 4-fold site of Si is empty, 1.36 Å from the O, 4.09 Å from the Si and 5.59 Å from the O. A 2-fold site of O is empty, 1.70 Å from the O, 4.47 Å from the Si and 6.01 Å from the O. A 2-fold site of O is empty, 1.38 Å from the O, 2.65 Å from the Si and 4.12 Å from the O."}}], "search": {"charges_tried": [-3, -2, -1, 0, 1, 2, 3], "r2SCAN_relaxations_in_the_small_cell": 563, "r2SCAN_relaxations_in_the_main_cell": 48, "HSE06_relaxations": 23}, "host_crystal": {"lattice": "relaxed in r²SCAN", "primitive_cell_Å": ["4.9208 0.0000 0.0000", "-2.4604 4.2615 0.0000", "0.0000 0.0000 5.4165"], "atoms_Å": ["Si 2.3079 0.0000 3.6110", "Si -1.1539 1.9987 1.8055", "Si 1.3064 2.2628 0.0000", "O -1.0889 3.1153 2.9720", "O 0.3069 1.7608 1.1665", "O 0.7820 3.6469 4.7775", "O 3.2424 0.6146 2.4444", "O 1.3715 1.1462 4.2499", "O 2.7673 2.5007 0.6389"], "static_permittivity_in_r2SCAN_xx_yy_zz": [4.4, 4.4, 4.6], "supercells": {"small": {"atoms": 72, "nearest_image_Å": 10.1}, "main": {"atoms": 144, "nearest_image_Å": 13, "matrix": [[-2, 1, 0], [-2, -3, 0], [2, 1, 2]], "k_point": [0.23, -0.23, -0.25]}, "large": {"atoms": 288, "nearest_image_Å": 16.9}}}, "notes_on_the_results": {"notes_with_values_in_HSE06_unless_they_name_another_method": ["C_Si–K_i(-1) has more of the host's atoms off their sites than at +1, so its further carriers may be held by the rearranged host as much as by the defect.", "C_Si–K_i(-2) has a state in which atoms of the host have left their sites, which isn't counted, whether the host or a guest holds the further electrons. It would lie under the more positive charges for a Fermi level above 7.42 eV.", "C_Si–K_i(+3) has a state in which atoms of the host have joined or left their sites, which isn't counted, whether the host or a guest holds the further holes. It would lie under the less positive charges for a Fermi level below 0.79 eV.", "C_Si(-2) has more electrons than such parts usually hold, near the conduction band, so some may be the host's own.", "C_Si(-2) has a state in which atoms of the host have left their sites, which isn't counted, whether the host or a guest holds the further electrons. It would lie under the more positive charges for a Fermi level above 7.39 eV. The state that is given lies 0.45 eV above it.", "C_Si(+2) has a state in which atoms of the host have joined or left their sites, which isn't counted, whether the host or a guest holds the further holes. It would lie under the less positive charges for a Fermi level below 0.59 eV.", "K_i(-1) has more of the host's atoms off their sites than at +1, so its further carriers may be held by the rearranged host as much as by the defect."]}, "run_times": ["search of many r²SCAN relaxations, four at a time, in the small cell, 10 runs (72 to 73 atoms): 802 to 2,302 s each on 16 vCPUs (AMD EPYC).", "r²SCAN relaxation, in the main cell, 49 runs: 29 to 468 s each on 8 vCPUs (AMD EPYC, Intel Xeon).", "HSE06 band edges, in the primitive cell (9 atoms): 14 s on 32 vCPUs (AMD EPYC).", "r²SCAN band edges, in the primitive cell, 2 runs (9 atoms): 5 to 16 s each on 32 vCPUs (AMD EPYC).", "HSE06 relaxation, in the main cell, 24 runs: 5 to 20 s each on one H100.", "r²SCAN relaxation, in the large cell: 27 s on 32 vCPUs (AMD EPYC).", "r²SCAN relaxation, in the large cell, 4 runs: 6 to 12 s each on one H100.", "PBE0 relaxation, in the main cell, 5 runs: 5 to 9 s each on one H100.", "PBE0 band edges, in the primitive cell (9 atoms): 12 s on 32 vCPUs (AMD EPYC)."]}